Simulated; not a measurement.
{"formula": "V6O7F5", "space_group": "P1", "property": "Bader charges", "method": {"name": "r²SCAN+U (U = 1 eV on V), with Bader's analysis of the density", "program": "our DFT code", "known_error": "In our tests on over 100 crystals, our DFT code's and VASP's mean charges of an element differed by 0.01 e in the median, and by about 0.3 e at most, in perchlorates, where our DFT code's match a calculation with all the electrons."}, "notes": ["Sites are numbered by element in the order of the structure's list, and are given only where an element's atoms differ by 0.05 e or more.", "A Bader charge is not an oxidation state: in a salt it's usually smaller, and in an alloy it also counts how the atoms share the space.", "Our own script averages the atoms' charges, and gives any maximum of the density on a bond between two like atoms of a non-metal or metalloid to those atoms.", "The remaining notes are on the crystal's structure and ground state.", "In our tests on oxides, the gap in r²SCAN with a U missed measured ones by 0.5 eV on average, and was about as often too wide as too narrow.", "r²SCAN+U can choose the wrong magnetic order, or give one to a crystal that really has none."], "structure": {"cell": {"a": 4.614, "b": 5.535, "c": 7.618, "alpha": 86.2, "beta": 88.44, "gamma": 87.89}, "sites": [["V", "1a", 0, 0, 0], ["V", "1a", 0.0038, 0.6653, 0.3478], ["V", "1a", 0.495, 0.5061, 0.0131], ["V", "1a", 0.5327, 0.8396, 0.6882], ["V", "1a", 0.5538, 0.19, 0.3407], ["V", "1a", 0.9645, 0.3351, 0.6778], ["O", "1a", 0.3063, 0.4661, 0.243], ["O", "1a", 0.3099, 0.7999, 0.916], ["O", "1a", 0.6988, 0.8774, 0.4433], ["O", "1a", 0.7078, 0.5324, 0.7874], ["O", "1a", 0.7117, 0.2071, 0.1143], ["O", "1a", 0.8025, 0.3737, 0.444], ["O", "1a", 0.811, 0.0382, 0.7779], ["F", "1a", 0.2048, 0.6336, 0.5827], ["F", "1a", 0.2068, 0.2979, 0.9012], ["F", "1a", 0.2049, 0.9714, 0.2467], ["F", "1a", 0.3082, 0.1449, 0.5742], ["F", "1a", 0.8071, 0.7051, 0.1142]], "relaxed_in": "r²SCAN+U (U = 1 eV on V)", "starting_structure": "a calculated one from the Materials Project"}, "values": {"mean_charges_e": {"V": 2.04, "O": -1.19, "F": -0.78}, "charges_of_unlike_sites_e": {"V1": 2.01, "V2": 2.01, "V3": 2.05, "V4": 2.0, "V5": 2.15, "V6": 2.01, "O1": -1.2, "O2": -1.22, "O3": -1.21, "O4": -1.18, "O5": -1.18, "O6": -1.15, "O7": -1.19}, "mean_basin_volumes_Å3": {"V": 7.9, "O": 12.6, "F": 11.6}}, "ground_state": {"method": "r²SCAN+U", "program": "our DFT code", "energy_above_hull_meV_per_atom": 27, "magnetic_order": "ferromagnetic"}, "run_times": {"this_property": ["Our DFT code, r²SCAN+U single point with Bader charges (18 atoms, 192 k-points, spin-polarised): 1.8 min on 16 vCPUs (AMD EPYC)."]}}